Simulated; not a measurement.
{"formula": "Ca2ScIr7P3", "space_group": "Cm", "property": "Mössbauer parameters", "of": {"nucleus": "193Ir"}, "method": {"name": "r²SCAN", "program": "dft", "known_error": "These runs use's own PAW data, which differ from the ground state's."}, "notes": ["Spin–orbit coupling is left out, which can move the gradients at and beside Ir. In our tests it moved some heavy elements' by next to nothing, and Bi's in Bi₂Se₃ by over half.", "Where the asymmetry is near 1, the signs and Vzz's axis say little."], "caution": "Some of these results are doubtful; see the notes after them.", "structure": {"cell": {"a": 26.217, "b": 3.948, "c": 4.065, "beta": 96.51}, "sites": [["Ca", "2a", 0, 0, 0], ["Ca", "2a", 0.3236, 0, 0.2333], ["Sc", "2a", 0.1602, 0, 0.1181], ["Ir", "2a", 0.0848, 0, 0.5626], ["Ir", "2a", 0.2355, 0, 0.6727], ["Ir", "2a", 0.4438, 0, 0.5069], ["Ir", "2a", 0.5852, 0, 0.0632], ["Ir", "2a", 0.6599, 0, 0.618], ["Ir", "2a", 0.7349, 0, 0.1721], ["Ir", "2a", 0.8753, 0, 0.7728], ["P", "2a", 0.5348, 0, 0.5236], ["P", "2a", 0.7846, 0, 0.7076], ["P", "2a", 0.9111, 0, 0.2979]], "relaxed_in": "r²SCAN", "starting_structure": "a guess, made by putting other elements into another crystal's structure, and relaxing or resizing it with learned potentials"}, "values": {"sites": {"Ir1": {"isomer_shift_mm_per_s": 0.12, "quadrupole_splitting_mm_per_s": 0.61, "Vzz_1e21_V_per_m2": 3.44, "asymmetry": 0.99}, "Ir2": {"isomer_shift_mm_per_s": 0.17, "quadrupole_splitting_mm_per_s": 1.07, "Vzz_1e21_V_per_m2": 6.89, "asymmetry": 0.18, "Vzz_axis": "at 57° to its shortest bond (to P)"}, "Ir3": {"isomer_shift_mm_per_s": 0.09, "quadrupole_splitting_mm_per_s": 2.97, "Vzz_1e21_V_per_m2": 17.6, "asymmetry": 0.78, "Vzz_axis": "at 64° to its shortest bond (to P)"}, "Ir4": {"isomer_shift_mm_per_s": 0.1, "quadrupole_splitting_mm_per_s": 0.7, "Vzz_1e21_V_per_m2": 4.52, "asymmetry": 0.14, "Vzz_axis": "at 69° to its shortest bond (to P)"}, "Ir5": {"isomer_shift_mm_per_s": 0.15, "quadrupole_splitting_mm_per_s": -0.91, "Vzz_1e21_V_per_m2": -5.52, "asymmetry": 0.66, "Vzz_axis": "along a"}, "Ir6": {"isomer_shift_mm_per_s": 0.04, "quadrupole_splitting_mm_per_s": 0.72, "Vzz_1e21_V_per_m2": 4.68, "asymmetry": 0.14, "Vzz_axis": "at 55° to its shortest bond (to P)"}, "Ir7": {"isomer_shift_mm_per_s": 0.46, "quadrupole_splitting_mm_per_s": 4.6, "Vzz_1e21_V_per_m2": 28.6, "asymmetry": 0.51, "Vzz_axis": "along b"}}, "mean_isomer_shift_mm_per_s": 0.16}, "ground_state": {"method": "r²SCAN", "program": "dft", "energy_above_hull_meV_per_atom": 7, "magnetic_order": "none"}, "notes_on_the_results": {"notes": ["The parameters are for atoms at rest. Velocities are for the γ ray of 73 keV. The splitting has the sign of eQVzz, for the ground level's tabulated quadrupole moment Q of +751 mb (Stone, IAEA, INDC(NDS)-0833, 2021). A site's number counts its element's sites in the structure's order.", "At Ir1 the asymmetry is so near 1 that the quadrupole splitting and Vzz have no sign.", "At Ir6, a coarser mesh of k-points changes the quadrupole splitting by 0.04 mm/s.", "By Löwdin's projections in the DFT code, Ir2's d orbitals hold 8.03 electrons, and dxy + dx²−y² − (dxz + dyz)/2 − dz² is −0.13, with z along the axis of Vzz; Ir3's d orbitals hold 8.17 electrons, and dxy + dx²−y² − (dxz + dyz)/2 − dz² is −0.27, with z along the axis of Vzz; Ir7's d orbitals hold 8.16 electrons, and dxy + dx²−y² − (dxz + dyz)/2 − dz² is −0.28, with z along the axis of Vzz. These counts move charge from anions to cations, so they compare only between sites with like neighbours, and to about 0.03 electron. A positive imbalance makes Vzz more positive, but uneven p orbitals, which aren't counted, often outweigh it.", "The isomer shift is against Ir metal, from the density at the nucleus by a straight line that is fitted to the measured shifts of 7 sites. So few sites make the known error itself unsure, and five of them are complex ions, which we calculated in salts of our own choice."]}, "run_times": {"this_property": ["r²SCAN single point with electric field gradients (13 atoms, 960 k-points): 82 s on 16 vCPUs (Intel Xeon).", "r²SCAN single point with electric field gradients on a coarser k-mesh as a check (13 atoms, 450 k-points): 2.4 min on 4 vCPUs (Intel Xeon).", "r²SCAN single point (13 atoms, 450 k-points): 40 s on 16 vCPUs (AMD EPYC).", "Together these used 42 vCPU-minutes."]}}